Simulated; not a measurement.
{"material": "CaSi", "structure_type": "CrB type", "space_group": "Cmcm (63)", "method": "Plane-wave PAW DFT, on a perfect, fully ordered crystal. r²SCAN, PBEsol and RPBE each relaxed it at 0 K within its space group, and searched its primitive cell for a lower electronic or magnetic state. Each keeps its own lattice. The main method is r²SCAN, whose lattice and moments any further method takes, with no such search. Spin–orbit coupling is left out unless it's named. The linearised Boltzmann equation was solved with harmonic phonons and their couplings from density-functional perturbation theory. It leaves out thermal expansion, anharmonicity, defects, and scattering by other electrons or by spins. A mean resistivity is that of the mean conductivity. A mean free path is the Fermi surface's ρλ over the resistivity, unless it's weighted by the current.", "lab_check": "This method missed its lab check. At room temperature the main method differed from the measured phonon-limited resistivities of 10 compounds by a factor of 1.6 on average (7 too low). Studies of one compound can differ by 70%. It differed from 16 less certain values, most of which include defects' resistance, by a factor of 1.9 on average (15 too low).", "conventional_cell_by_method": {"r²SCAN": {"a_A": 4.5438, "b_A": 10.6964, "c_A": 3.9006}, "PBEsol": {"a_A": 4.4747, "b_A": 10.6513, "c_A": 3.8618}, "RPBE": {"a_A": 4.5934, "b_A": 10.8702, "c_A": 3.93}}, "primitive_cell_in_r²SCAN": {"vectors_A": [[2.2719, -5.3482, 0.0], [2.2719, 5.3482, 0.0], [0.0, 0.0, 3.9006]], "fractional_sites": [["Ca", 0.1384, 0.8616, 0.75], ["Ca", 0.8616, 0.1384, 0.25], ["Si", 0.4314, 0.5686, 0.75], ["Si", 0.5686, 0.4314, 0.25]]}, "by_method": {"r²SCAN": {"resistivity_uohm_cm": {"295 K": {"along a": 40.0, "along b": 66.3, "along c": 23.3, "mean": 36.2}, "373 K": {"along a": 52.4, "along b": 87.5, "along c": 30.8, "mean": 47.6}, "673 K": {"along a": 95.1, "along b": 171.0, "along c": 58.7, "mean": 89.9}}, "at_295_K": {"mean_free_path_nm": {"along a": 7.87, "along b": 8.04, "along c": 9.26}, "current_weighted_mean_free_path_nm": {"along a": 8.95, "along b": 9.61, "along c": 10.5}}, "on_the_0_K_Fermi_surface": {"electron_phonon_coupling": 0.242, "transport_coupling": {"along a": 0.281, "along b": 0.23, "along c": 0.253}, "log_mean_phonon_meV": 23.7, "squared_plasma_energy_eV2": {"along a": 7.42, "along b": 3.71, "along c": 11.1}}}, "PBEsol": {"resistivity_uohm_cm": {"295 K": {"along a": 36.1, "along b": 54.1, "along c": 20.2, "mean": 31.3}, "373 K": {"along a": 47.3, "along b": 71.4, "along c": 26.5, "mean": 41.2}, "673 K": {"along a": 86.9, "along b": 136.0, "along c": 49.4, "mean": 76.7}}, "at_295_K": {"mean_free_path_nm": {"along a": 6.92, "along b": 7.46, "along c": 8.47}, "current_weighted_mean_free_path_nm": {"along a": 7.88, "along b": 9.19, "along c": 9.72}}, "on_the_0_K_Fermi_surface": {"electron_phonon_coupling": 0.253, "transport_coupling": {"along a": 0.293, "along b": 0.24, "along c": 0.259}, "log_mean_phonon_meV": 23.6, "squared_plasma_energy_eV2": {"along a": 8.78, "along b": 4.89, "along c": 13.5}}}, "RPBE": {"resistivity_uohm_cm": {"295 K": {"along a": 39.6, "along b": 63.3, "along c": 23.6, "mean": 36.0}, "373 K": {"along a": 51.8, "along b": 83.5, "along c": 31.1, "mean": 47.3}, "673 K": {"along a": 94.3, "along b": 161.0, "along c": 58.6, "mean": 88.5}}, "at_295_K": {"mean_free_path_nm": {"along a": 6.94, "along b": 7.29, "along c": 8.12}, "current_weighted_mean_free_path_nm": {"along a": 7.89, "along b": 8.9, "along c": 9.3}}, "on_the_0_K_Fermi_surface": {"electron_phonon_coupling": 0.263, "transport_coupling": {"along a": 0.299, "along b": 0.247, "along c": 0.27}, "log_mean_phonon_meV": 22.2, "squared_plasma_energy_eV2": {"along a": 8.18, "along b": 4.3, "along c": 12.0}}}}, "mean_resistivity_at_295_K": {"range_across_methods_as_percent_of_their_mean": 14.0, "over_copper's_in_the_same_functional": {"r²SCAN": 21.8, "PBEsol": 19.3, "RPBE": 19.3}}, "convergence_in_r²SCAN_at_295_K": {"meshes": {"electrons": [16, 16, 16], "phonons": [4, 4, 4], "scattering": [16, 16, 16]}, "compared_with": "only a scattering mesh of half the divisions", "largest_change_of_the_resistivity_along_an_axis_percent": 0.4}, "run_times": ["r²SCAN relaxation of the crystal, with a search for lower electronic states, in the DFT code (4 atoms): 98 s on 16 vCPUs (AMD EPYC).", "PBEsol relaxation of the crystal, with a search for lower electronic states, in the DFT code (4 atoms): 49 s on 32 vCPUs (AMD EPYC).", "RPBE relaxation of the crystal, with a search for lower electronic states, in the DFT code (4 atoms): 60 s on 32 vCPUs (AMD EPYC).", "r²SCAN phonons and phonon-limited resistivity, in the DFT code, 2 runs (4 atoms): 606 to 1,142 s each on 32 vCPUs (AMD EPYC, Intel Xeon).", "PBEsol phonons and phonon-limited resistivity, in the DFT code, 2 runs (4 atoms): 470 to 474 s each on 32 vCPUs (AMD EPYC).", "RPBE phonons and phonon-limited resistivity, in the DFT code, 2 runs (4 atoms): 624 to 1,107 s each on 32 vCPUs (AMD EPYC)."]}